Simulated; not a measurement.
{"formula": "La6InGe2", "space_group": "Immm", "property": "relaxed structure and formation energy", "method": {"name": "r²SCAN", "program": "dft", "known_error": "On alloys and other crystals with few anions or none in our tests, it missed measured formation enthalpies by 0.05 eV per atom and volumes by 1.5% on average. Its competing phases and elements may have used any of our builds. Put on one zero, their energies agreed within 0.13 meV per atom in nine of ten, but about one magnetic run in fifty ended in another state."}, "notes": ["A learned potential took the relaxation's first steps, and DFT finished it. No distortion of lower symmetry was looked for, except any that an order of spins or orbitals brings, so the crystal may be unstable against one.", "The hull is built from a list of measured and predicted phases of these elements, in the same method. Most of those were relaxed by a learned potential and then loosely by DFT, which in a few left the potential's cell as it was.", "The states at the Fermi level are averaged over about 0.1 eV.", "A label such as La1 counts that element's sites, in the structure's order.", "The formation energy is relative to double hcp La, tetragonal In and diamond Ge.", "Our list of phases has no other structure of this formula, so none was compared."], "caution": "Some of these results are doubtful; see the notes after them.", "structure": {"cell": {"a": 10.12, "b": 10.579, "c": 10.763}, "sites": [["La", "8l", 0, 0.2022, 0.2491], ["La", "8m", 0.2936, 0, 0.3255], ["La", "8n", 0.2738, 0.1797, 0], ["In", "2a", 0, 0, 0], ["In", "2c", 0.5, 0.5, 0], ["Ge", "4g", 0, 0.3616, 0], ["Ge", "4j", 0.5, 0, 0.1164]], "relaxed_in": "r²SCAN", "before_relaxation": {"source": "a calculated one from the Alexandria database", "space_group": "Immm", "cell": {"a": 10.142, "b": 10.472, "c": 10.782}, "sites": [["La", "8l", 0, 0.2032, 0.2485], ["La", "8m", 0.2934, 0, 0.3253], ["La", "8n", 0.2741, 0.1809, 0], ["In", "2a", 0, 0, 0], ["In", "2c", 0.5, 0.5, 0], ["Ge", "4g", 0, 0.3609, 0], ["Ge", "4j", 0.5, 0, 0.1176]]}}, "values": {"formation_energy_eV_per_atom": -0.629, "energy_above_hull_meV_per_atom": 51, "cohesive_energy_eV_per_atom": 4.38, "band_gap_eV": 0.0, "states_at_fermi_level_per_eV_per_atom": 0.77, "unenhanced_sommerfeld_coefficient_mJ_per_K2_per_mol_of_atoms": 1.81, "density_g_per_cm3": 6.3, "volume_Å3_per_atom": 32.01, "magnetic_order": "ferromagnetic", "kind_of_order_is_decided_in_this_method": true, "net_moment_μB_per_formula_unit": 0.94, "dimensions_of_bonding": 3, "is_polar": false, "nearest_neighbours_Å": {"Ge–Ge": 2.51, "La–Ge": 3.07, "La–In": 3.36}, "neighbours": {"La1": "2 Ge at 3.17 and 3.47 Å, 2 In at 3.43 and 3.45 Å and 8 La (4 at 3.75 and 4 at 3.86 Å)", "La2": "3 Ge (1 at 3.07 and 2 at 3.17 Å), 1 In at 3.51 Å and 9 La at 3.75 to 3.99 Å", "La3": "3 Ge (2 at 3.23 and 1 at 3.37 Å), 2 In at 3.36 and 4.09 Å and 9 La at 3.75 to 3.99 Å", "In1": "8 La (4 at 3.36 and 4 at 3.43 Å)", "In2": "12 La (4 at 3.45, 4 at 3.51 and 4 at 4.09 Å) [distorted icosahedron]", "Ge1": "1 Ge at 2.93 Å and 8 La (6 at 3.17 and 2 at 3.37 Å)", "Ge2": "1 Ge at 2.51 Å and 8 La (2 at 3.07, 4 at 3.23 and 2 at 3.47 Å)"}, "shortest_distances_of_other_pairs_Å": {"In–Ge": 3.83}, "lowest_mixture_of_other_formulas": [{"formula": "La3In", "space_group": "P6_3/mmc", "share_of_atoms": 0.444, "formation_energy_eV_per_atom": -0.392, "structure_is_by_analogy": true}, {"formula": "La4Ge3", "space_group": "I-43d", "share_of_atoms": 0.432, "formation_energy_eV_per_atom": -0.974, "structure_is_by_analogy": true}, {"formula": "La7Ge3", "space_group": "P6_3mc", "share_of_atoms": 0.123, "formation_energy_eV_per_atom": -0.696, "structure_is_from": "Alexandria"}], "energy_above_that_mixture_meV_per_atom": 51}, "notes_on_the_results": {"notes": ["The La₃In in the mixture lies 6 meV per atom below a measured form, which is in space group Pm-3m (COD 1538828).", "DFT often gives a metal weak moments that the real one lacks, so this one's may not be real."]}, "run_times": {"relaxation_and_ground_state": ["The learned potential PET-MAD, first guess at the structure, which DFT may not use (18 atoms): 8 s on 4 vCPUs (Intel Xeon).", "r²SCAN single point, 2 runs (18 atoms): 35 s (72 k-points, light settings) and 56 s (16 k-points, spin-polarised) on 4 vCPUs (Intel Xeon).", "r²SCAN single point, 11 runs: from 30 s (18 atoms, 192 k-points) to 6.1 min (18 atoms, 192 k-points, spin-polarised) on 16 vCPUs, summing to 19 min.", "r²SCAN relaxation, 2 runs (18 atoms, 72 k-points): 32 s (6 steps) and 2.0 min (spin-polarised, 8 steps) on 16 vCPUs (Intel Xeon).", "r²SCAN single point with band energies (18 atoms, 192 k-points, bands at 90 k-points, spin-polarised): 2.1 min on 16 vCPUs (Intel Xeon).", "Together these used 6.3 vCPU-hours."]}}